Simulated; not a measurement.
{"formula": "CaSiTeO6", "space_group": "P-31c", "property": "relaxed structure and formation energy", "method": {"name": "r²SCAN", "program": "dft", "known_error": "On oxides and halides in our tests, it missed measured formation enthalpies by 0.07 eV per atom and volumes by 1% on average. Its competing phases and elements may have used one too. Put on one zero, their energies agreed within 0.13 meV per atom in nine of ten, but about one magnetic run in fifty ended in another state."}, "notes": ["A learned potential took the relaxation's first steps, and DFT finished it. No distortion of lower symmetry was looked for, except any that an order of spins or orbitals brings, so the crystal may be unstable against one.", "The values with spin–orbit coupling rest on a further run, with no atom moved. All the others leave it out.", "The hull is built from a list of measured and predicted phases of these elements, in the same method. Most of those were relaxed by a learned potential and then loosely by DFT, which in a few left the potential's cell as it was.", "Our list of phases has no other structure of this formula, so none was compared.", "The gap in r²SCAN is typically 20 to 30% too narrow, by our tests."], "values": {"formation_energy_eV_per_atom": -2.308, "energy_above_hull_meV_per_atom": 8, "cohesive_energy_eV_per_atom": 5.2, "band_gap_eV": 4.32, "gap_is_direct": false, "least_direct_gap_eV": 4.46, "density_g_per_cm3": 4.55, "volume_Å3_per_atom": 11.82, "magnetic_order": "none", "formation_energy_with_spin_orbit_eV_per_atom": -2.3, "band_gap_with_spin_orbit_eV": 4.33, "least_direct_gap_with_spin_orbit_eV": 4.46, "dimensions_of_bonding": 3, "is_polar": false, "nearest_neighbours_Å": {"Si–O": 1.8, "Te–O": 1.92, "Ca–O": 2.38}, "neighbours": {"Ca": "6 O at 2.38 Å [CaO₆ octahedron, angles 84 to 96°]", "Si": "6 O at 1.80 Å [SiO₆ octahedron, angles 84 to 96°]", "Te": "6 O at 1.92 Å [TeO₆ octahedron, angles 77 to 96°]", "O": "1 Si at 1.80 Å, 1 Te at 1.92 Å (Si–O–Te 100°) and 1 Ca at 2.38 Å"}, "shortest_distances_of_other_pairs_Å": {"Ca–Si": 3.81}, "lowest_mixture_of_other_formulas": [{"formula": "CaTeO4", "space_group": "Pbcn", "share_of_atoms": 0.667, "formation_energy_eV_per_atom": -1.963, "structure_is_from": "the Materials Project"}, {"formula": "SiO2", "space_group": "P3_221", "share_of_atoms": 0.333, "formation_energy_eV_per_atom": -3.021, "structure_is_from": "the Materials Project"}], "energy_above_that_mixture_meV_per_atom": 8}, "structure": {"cell": {"a": 4.922, "c": 10.139}, "sites": [["Ca", "2b", 0, 0, 0], ["Si", "2c", "1/3", "2/3", 0.25], ["Te", "2d", "2/3", "1/3", 0.25], ["O", "12i", 0.0193, 0.385, 0.1482]], "relaxed_in": "r²SCAN", "before_relaxation": {"source": "a calculated one from the Alexandria database", "space_group": "P-31c", "cell": {"a": 4.98, "c": 10.245}, "sites": [["Ca", "2b", 0, 0, 0], ["Si", "2c", "1/3", "2/3", 0.25], ["Te", "2d", "2/3", "1/3", 0.25], ["O", "12i", 0.0202, 0.3859, 0.1477]]}}, "notes_on_the_results": {"notes": ["Through its 6 O, Ca shares corners with 6 Si and 6 Te. Through its 6 O, Si shares edges with 3 Te, and corners with 6 Ca. Through its 6 O, Te shares edges with 3 Si, and corners with 6 Ca.", "The formation energy is relative to fcc Ca, diamond Si, trigonal Te and O₂ molecules.", "No moments survive from a start with parallel spins.", "The band gap is indirect, from a point near k = (0.33, 0.33, 0.46) to Γ. The least direct gap lies at Γ. Here k is in the reciprocal axes of the conventional cell."]}, "run_times": {"relaxation_and_ground_state": ["The learned potential PET-MAD, first guess at the structure, which DFT may not use (18 atoms): 16 s on 4 vCPUs (AMD EPYC).", "r²SCAN single point, 3 runs (18 atoms): from 11 s (48 k-points, spin-polarised) to 17 s (256 k-points) on 4 vCPUs (AMD EPYC), summing to 39 s.", "r²SCAN relaxation (18 atoms, 48 k-points, 5 steps): 12 s on 4 vCPUs (AMD EPYC).", "r²SCAN single point with band energies, 2 runs (18 atoms, 48 k-points): 9 s (bands at 21 k-points) and 16 s (bands at 54 k-points) on 4 vCPUs (AMD EPYC).", "r²SCAN+SOC single point with band energies (18 atoms, 32 k-points, bands at 10 k-points): 12 s on 16 vCPUs (AMD EPYC).", "Together these used 9.3 vCPU-minutes."]}}